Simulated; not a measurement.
{"title": "Selective deposition: H₂ [hydrogen] on what Mo(NMe₂)₄ [tetrakis(dimethylamido)molybdenum] leaves on a disordered RuO₂ layer on Ru(0001), with 3.8 OH per nm² (a model of ruthenium's native oxide)", "notation": "A star marks what is bound to the surface. NMe₂ is dimethylamido. Where an atom is called the face's, it may be the fragment's.", "series": [{"series": "Selective deposition: H₂ [hydrogen] on what Mo(NMe₂)₄ [tetrakis(dimethylamido)molybdenum] leaves on each surface", "what_changes": "the surface"}, {"series": "Selective deposition: H₂ [hydrogen] on what each precursor leaves on a disordered RuO₂ layer on Ru(0001), with 3.8 OH per nm² (a model of ruthenium's native oxide)", "what_changes": "the precursor"}, {"series": "Selective deposition: each co-reactant on what Mo(NMe₂)₄ [tetrakis(dimethylamido)molybdenum] leaves on a disordered RuO₂ layer on Ru(0001), with 3.8 OH per nm² (a model of ruthenium's native oxide)", "what_changes": "the co-reactant"}], "method": {"slab": "The slab has 3 atomic layers of the metal, of which the lowest is held at the bulk's places, under 16 formula units of RuO₂ that a learned potential cooled from 1400 K. r²SCAN+rVV10 chose the places of three split water molecules, and then relaxed shaken forms and the potential's annealed ones, until 60 further shakes gained under 0.02 eV. It carries the product of the fastest first reaction that was found, O–H* + Mo(NMe₂)₄ → O–Mo(NMe₂)₃* + HNMe₂. For this record DFT relaxed all but the 25 held atoms of the slab's 159 (MoRu₉₁C₆H₂₃N₃O₃₅), in a periodic cell of 13.49 by 13.49 Å at 120° (1.57 nm²) that is 27.5 Å high.", "dft": "Plane-wave PAW DFT, with a cutoff of 540 eV (around which the plane waves fade out), the single k-point (0.25, 0.25), Gaussian smearing of 0.2 eV and a dipole correction. Each gas is one molecule in a box, at the same cutoff. Structures were converged on r²SCAN+rVV10's own forces, to 0.03 eV/Å unless a doubt says otherwise, by our optimiser, in which a learned potential only chooses the next point. Each energy is then a single point with a search for lower electronic states, magnetic ones included. The values in optB88-vdW, rev-vdW-DF2 and RPBE are such single points on r²SCAN+rVV10's structures, and not those methods' own minima or saddles. RPBE has no dispersion term, so can put a state that dispersion binds, as it does a large adsorbed molecule, far too high.", "search_for_poses": "The bound state is the lowest unreacted one that the searches for reactions met, so only places near the reacting sites were tried.", "search_for_reactions": "The sorts of reaction were chosen by rule, from the molecule's groups and the face's sites. Each was searched with the potential PET-MAD (PET-MAD-S 1.6, learned from r²SCAN without spin), with D3(BJ) added, from many docked starts at a few sites of each kind, by climbing from half-made bonds and by driving them. DFT followed the likeliest paths of the likeliest sorts, going by their tops and by how firmly their products are held. A product is its own path's, and a lower one may lie at another site. A saddle has a negative curvature in DFT, and was followed down on both sides. No barrier was searched for between the gas, the bound state and a path's own start. A lower path, or another reaction altogether, may exist.", "warnings": "The optimiser's points go through the program's interface for dynamics, which can warn of a trajectory's energy whenever the search jumps to an unrelated structure. A real change of electronic state at a given structure shows against its single point, and is then listed as a doubt.", "states": "All of these are r²SCAN+rVV10's, unless a key names another method. An atom's number is its place in the cell, and a bonded neighbour is any atom within about 1.3 times the sum of the covalent radii, which at a saddle can be a mere contact. Energies count from the surface before the step, with any arriving gas far away. An imaginary wavenumber is from DFT's curvature along a direction that the optimiser's model gave, so its size is a lower limit. Atoms' moments are Hirshfeld's. Where a molecule has no bound empty level, its LUMO is a state of its box. A d band's centre is taken from 10 eV below the Fermi level to 5 eV above. The dipole is the whole cell's, and is positive where its positive end is on top. Lists of vibrations hold the other atoms still, and so can give a smaller imaginary one. Positions are those of the molecule and the atoms that hold it, with the vacuum along +z."}, "known_errors": ["This method's transition states missed our check against measurements: r²SCAN+rVV10 put 18 of 19, mostly of small molecules on silicon and metals, lower against the gas than experiments do, and was off by 0.38 eV on average (76% of their mean size, or 3.7 decades in a rate at 250 °C), and rev-vdW-DF2 by 0.30 eV (59%). A second check judged r²SCAN+rVV10's mean errors by pass marks that we fixed beforehand. Its measurements are mostly of small molecules, and its desorptions mostly of weakly bound ones, near 200 K. The 55 free-energy barriers to desorption from metals were 22% off, mostly too high, which passes, but is no better than guessing one value for all (rev-vdW-DF2 was 30% off, mostly too low, and misses). Without Au and Ag r²SCAN+rVV10's error is 32%, which would miss. The 31 on bare oxides and graphite were 18% off, which passes (rev-vdW-DF2 was 29% off, and misses). The 20 prefactors of desorption were 1.5 decades off, mostly too high, which only just passes, but is no better than guessing one value for all. The 16 free-energy barriers to a first reaction on metals were 26% off, mostly too low, which misses (rev-vdW-DF2 was 26% off, mostly too low, and misses). The 14 free-energy barriers to a layer's decomposition on metals were 51% off, mostly too high, which misses, and is no better than guessing one value for all (rev-vdW-DF2 was 50% off, and misses). The worst was four times too high, in a perfect layer that left its fragments no free site, and 3 more layers gave no value. The 10 chances that a precursor reacts at a collision were 4.2 decades off, too high in 8, which misses, and is no better than guessing one value for all (rev-vdW-DF2 was 4.0 decades off, too high in 8, and misses). About half of those references are our estimates from the dose that saturates a face, whereas the calculation is for its best site. The 12 chances that H₂ or CH₄ reacts at a collision with a metal were 1.6 decades off, too high in 12, which passes (rev-vdW-DF2 was 1.0 decades off, too high in 10, and passes). The 43 full layers' densities were 27% off, which misses. On metals the outcome was right for 42 of 43 molecules that react on heating, and 18 of 27 that leave whole, which misses. Another 5 of its slowest cases hadn't ended. No rate was checked for a precursor of Mo, Ru or Hf, on a native oxide, or for any precursor on a layer.", "In r²SCAN+rVV10, 39 bound states moved by 0.02 eV on average (1% of the binding), and by 0.2 eV at most. The tops of 34 fastest reactions moved by 0.11 eV (11% of the barrier): four were lower by 0.1 to 0.5 eV, and three were higher, the worst by 0.8 and 1.2 eV. Once a slower reaction's top fell by 0.5 eV, which made it the fastest. Both searches share their potentials and their rules for sites, so they can miss the same path.", "Outside the rates, energies are electronic ones, extrapolated to no smearing, with no zero-point, thermal or entropy terms and no spin–orbit coupling. They hold for this slab and coverage, and the slab's size wasn't varied for this case.", "The face is one ideal slab, without steps, defects or impurities other than any that its description names, and it carries one such molecule in each cell.", "These are calculated steps on ideal slabs, and no forecast of whether or where a film grows, even where the methods agree. A rule that we built on such steps called 22 of 50 published cases of selective deposition rightly (44%), where always saying “no selectivity” gets 25."], "doubts": ["The fragment is taken as given. By r²SCAN+rVV10 at 250 °C and 10 Pa it forms at 10^4.1 s⁻¹ for each site. That first reaction has doubts of its own."], "binding": {"value": {"quantity": "adsorption energy, which is negative where it binds. With its sign turned it's the barrier to desorption, if none lies in the way of adsorption", "eV": {"r²SCAN+rVV10": -0.09, "optB88-vdW": -0.23, "rev-vdW-DF2": -0.23, "RPBE": -0.03}, "agreement": "The slab's 3 methods with dispersion agree on the sign, and span 0.14 eV, about a value near zero."}, "held_by": "no bond or hydrogen bond, going by distances", "shortest_distances_Å": {"its H to the face's Ru": 3.22}, "states": {"the surface alone": {"bonded_neighbours_Å": {"Ru79": "O107 1.84, O105 1.90, O120 1.99, O86 2.04, Ru62 2.58, Ru57 2.69, Ru63 3.09", "Ru88": "O120 1.93, O98 1.95, O119 2.01, O92 2.08, O126 2.15, Ru55 2.67, Ru56 2.74, Ru51 2.78"}, "bader_charges_e": {"Ru79": 1.32, "Ru88": 1.35}, "moments_muB": {"cell": -0.06, "Ru79": 0.59, "Ru88": -0.71}, "work_function_eV": 4.1, "d_band_centres_from_the_fermi_level_eV": {"Ru79": -1.73, "Ru88": -1.62}, "cell's_moment_by_method_muB": {"r²SCAN+rVV10": 0.1, "rev-vdW-DF2": 0.0, "optB88-vdW": 0.0, "RPBE": 0.2}, "dipole_e_Å": 1.02}, "the free molecule": {"bonded_neighbours_Å": {"H160": "H161 0.74", "H161": "H160 0.74"}, "bader_charges_e": {"H160": 0.0, "H161": 0.0}, "homo_lumo_gap_eV": {"r²SCAN+rVV10": 10.91}}, "the bound molecule": {"bonded_neighbours_Å": {"Ru79": "O107 1.84, O105 1.90, O120 1.98, O86 2.03, Ru62 2.56, Ru57 2.70, Ru63 3.10", "Ru88": "O120 1.92, O98 1.95, O119 2.01, O92 2.08, O126 2.14, Ru55 2.67, Ru56 2.75, Ru51 2.79", "H160": "H161 0.75", "H161": "H160 0.75"}, "bader_charges_e": {"Ru79": 1.32, "Ru88": 1.36, "H160": 0.01, "H161": -0.01, "sum over the atoms from the gas": 0.0}, "moments_muB": {"cell": -2.23, "Ru79": 0.59, "Ru88": -0.72, "H160": 0.0, "H161": 0.0}, "work_function_eV": 4.15, "dipole_e_Å": 0.98}}, "vibrations": {"method": "r²SCAN+rVV10, harmonic, with imaginary wavenumbers written as negative", "moving_atoms": "H2", "zero_point_energy_less_the_reactants_eV": 0.05, "wavenumbers_per_cm": [4357, 297, 205, 170, 140, 37]}, "positions_Å": "Ru57 2.61 3.17 10.13; Ru62 5.39 3.09 10.11; Ru63 4.10 5.46 10.16; Ru79 4.14 3.26 12.34; O86 4.18 5.29 12.36; Ru88 2.83 -0.16 12.34; O105 2.27 3.47 12.10; O107 5.33 2.74 13.65; O120 4.01 1.31 11.98; H160 2.83 2.24 15.10; H161 2.59 1.54 15.17"}, "notes_on_the_binding": ["In optB88-vdW the atoms' moments differ much from r²SCAN+rVV10's in the surface alone and the bound molecule.", "In rev-vdW-DF2 the atoms' moments differ much from r²SCAN+rVV10's in the surface alone and the bound molecule.", "In RPBE the atoms' moments differ much from r²SCAN+rVV10's in the surface alone and the bound molecule."], "reactions": [{"sort": "transfer of its hydrogen to the fragment's NMe₂", "equation": "Mo(NMe₂)₃* + H₂ → MoH(NMe₂)₂* + HNMe₂", "reacting_bonds": {"where_the_path's_search_began": "at the grafted Mo, with the molecule's hydrogen going straight to the NMe₂", "bonds_to_form": ["H161–N152", "Mo132–H160"], "bonds_to_break": ["H160–H161"], "bonds_free_to_break_or_stay": ["Mo132–N152"]}, "outcome": "One saddle was found on the path.", "values": [{"quantity": "barrier, from the bound molecule to the highest saddle", "eV": {"r²SCAN+rVV10": 1.79, "optB88-vdW": 2.17, "rev-vdW-DF2": 2.18, "RPBE": 2.08}, "agreement": "The slab's 3 methods with dispersion span 0.39 eV, or 22% of r²SCAN+rVV10's value."}, {"quantity": "energy of the highest saddle, from the reactants apart", "eV": {"r²SCAN+rVV10": 1.7, "optB88-vdW": 1.94, "rev-vdW-DF2": 1.95, "RPBE": 2.05}, "agreement": "The slab's 3 methods with dispersion agree on the sign, and span 0.25 eV, or 15% of r²SCAN+rVV10's value. RPBE, without dispersion, has the same sign as r²SCAN+rVV10."}, {"quantity": "reaction energy with all the products on the surface, from the reactants apart", "eV": {"r²SCAN+rVV10": 0.15, "optB88-vdW": 0.25, "rev-vdW-DF2": 0.28, "RPBE": 0.33}, "agreement": "The slab's 3 methods with dispersion agree on the sign, and span 0.13 eV, or 87% of r²SCAN+rVV10's value. RPBE, without dispersion, has the same sign as r²SCAN+rVV10."}, {"quantity": "reaction energy with the by-product in the gas, from the reactants apart", "eV": {"r²SCAN+rVV10": 1.06, "optB88-vdW": 1.21, "rev-vdW-DF2": 1.05, "RPBE": 0.12}, "agreement": "The slab's 3 methods with dispersion agree on the sign, and span 0.16 eV, or 15% of r²SCAN+rVV10's value. RPBE, without dispersion, has the same sign as r²SCAN+rVV10."}, {"quantity": "desorption energy of the by-product, which includes the surface's relaxation afterwards, with no barrier searched for", "eV": {"r²SCAN+rVV10": 0.91, "optB88-vdW": 0.96, "rev-vdW-DF2": 0.78, "RPBE": -0.21}, "agreement": "The slab's 3 methods with dispersion agree on the sign, and span 0.18 eV, or 20% of r²SCAN+rVV10's value. RPBE, without dispersion, has the opposite sign to r²SCAN+rVV10."}], "notes": ["In optB88-vdW the atoms' moments differ much from r²SCAN+rVV10's in the surface before the step, the saddle, the path's end, the adsorbed complex and the surface after the step.", "In rev-vdW-DF2 the atoms' moments differ much from r²SCAN+rVV10's in the surface before the step, the saddle, the path's end, the adsorbed complex and the surface after the step.", "In RPBE the atoms' moments differ much from r²SCAN+rVV10's in the surface before the step, the saddle, the path's end, the adsorbed complex and the surface after the step."], "states": [{"state": "the path's start", "is": "a minimum", "energy_eV": -0.05, "lengths_Å": {"H161–N152": 2.78, "Mo132–H160": 4.46, "H160–H161": 0.74, "Mo132–N152": 1.96}}, {"state": "the saddle", "is": "a saddle", "energy_eV": 1.7, "lengths_Å": {"H161–N152": 1.4, "Mo132–H160": 1.94, "H160–H161": 0.93, "Mo132–N152": 2.11}, "angles_deg": {"H160–H161–N152": 151, "Mo132–N152–H161": 62, "H161–H160–Mo132": 75, "N152–Mo132–H160": 68}, "imaginary_wavenumber_per_cm": 1072, "bonded_neighbours_Å": {"Mo132": "H161 1.91, H160 1.94, N134 1.95, N143 1.97, N152 2.11, O124 2.06, O116 2.15, O108 2.20", "N152": "C151 1.45, C153 1.45, Mo132 2.11", "H160": "H161 0.93, Mo132 1.94", "H161": "H160 0.93, Mo132 1.91"}, "bader_charges_e": {"Mo132": 2.31, "N152": -1.14, "H160": -0.25, "H161": 0.24}, "moments_muB": {"cell": 0.66, "Mo132": 0.72, "N152": -0.01, "H160": 0.0, "H161": 0.0}, "work_function_eV": 4.23, "dipole_e_Å": 0.9}, {"state": "the path's end", "is": "a minimum", "energy_eV": 0.15, "lengths_Å": {"H161–N152": 1.02, "Mo132–H160": 1.64, "H160–H161": 2.35, "Mo132–N152": 2.3}, "bonded_neighbours_Å": {"Mo132": "H160 1.64, N134 1.96, N143 1.98, N152 2.30, O124 2.00, O108 2.05, O116 2.11", "N152": "H161 1.02, C151 1.48, C153 1.48, Mo132 2.30", "H160": "Mo132 1.64", "H161": "N152 1.02"}, "bader_charges_e": {"Mo132": 2.34, "N152": -1.05, "H160": -0.17, "H161": 0.36}, "moments_muB": {"cell": 0.65, "Mo132": -0.01, "N152": 0.0, "H160": 0.0, "H161": 0.0}, "work_function_eV": 3.54, "dipole_e_Å": 1.51}, {"state": "the surface after the step", "is": "a minimum", "lengths_Å": {"Mo132–H160": 1.7}, "bonded_neighbours_Å": {"Mo132": "H160 1.70, N143 1.93, N134 1.95, O116 1.98, O108 2.08, O124 2.12", "H160": "Mo132 1.70"}, "bader_charges_e": {"Mo132": 2.24, "H160": -0.28}, "moments_muB": {"cell": 2.02, "Mo132": 0.0, "H160": 0.0}, "work_function_eV": 4.11, "cell's_moment_by_method_muB": {"r²SCAN+rVV10": 2.0, "rev-vdW-DF2": 0.0, "optB88-vdW": 0.1, "RPBE": 0.3}, "dipole_e_Å": 1.01}, {"state": "the leaving gas", "is": "a molecule of C₂H₇N", "lengths_Å": {"H161–N152": 1.01}, "bonded_neighbours_Å": {"N152": "H161 1.01, C151 1.45, C153 1.45", "H161": "N152 1.01"}, "bader_charges_e": {"N152": -1.03, "H161": 0.34}, "homo_lumo_gap_eV": {"r²SCAN+rVV10": 5.15}}], "vibrations_at_its_top": {"method": "r²SCAN+rVV10, harmonic, with imaginary wavenumbers written as negative", "moving_atoms": "C2H8N", "zero_point_energy_less_the_reactants_eV": 0.11, "wavenumbers_per_cm": [3119, 3100, 3055, 3020, 2943, 2922, 2118, 1748, 1489, 1477, 1474, 1460, 1445, 1421, 1279, 1242, 1160, 1127, 1091, 1052, 932, 856, 663, 498, 326, 264, 252, 195, 156, 135, 126, 86, -1071]}, "positions_Å": {"the saddle": "Mo132 7.42 5.29 16.27; C151 9.32 7.76 16.50; N152 9.26 6.32 16.42; C153 10.56 5.66 16.51; H154 8.35 8.21 16.30; H155 10.03 8.15 15.75; H156 9.67 8.10 17.49; H157 10.49 4.62 16.19; H158 10.95 5.68 17.54; H159 11.27 6.16 15.85; H160 8.26 5.04 17.99; H161 8.75 5.71 17.57", "the surface after the step": "O108 8.36 4.19 14.39; O116 7.18 6.96 14.62; O124 5.87 4.90 15.07; Mo132 7.74 5.52 15.86; N134 7.85 6.92 17.22; N143 7.42 4.15 17.18; H160 9.43 5.57 15.96"}}], "rates": {"about": "Rates are by transition-state theory, from each named method's energies on r²SCAN+rVV10's structures, with a value for each temperature. The spread is the range of the methods' logarithms. rev-vdW-DF2 and optB88-vdW are close kin, so their agreement shows little. Gases are ideal, with their translation, rigid rotation, symmetry number and spin. Calculated vibrations are r²SCAN+rVV10's harmonic ones, of the whole molecule and of the surface's light atoms that it engages. A small imaginary one counts as real, and any under 50 cm⁻¹ is raised to that. Every site is taken to cover 0.2 nm², to match the calculated one, to ignore its neighbours and to trap each molecule that strikes it while it's empty. Desorption follows from that by detailed balance. “At once” marks a constant over kT/h, about 10¹³ s⁻¹, where this theory fails and no spread is given. A reaction's rate is how fast an unreacted site is converted for good, if that were its only reaction. A product can fall back until its by-product leaves, or until a further step uses it up, which is assumed to take a second. Only the time that a site spends unreacted is counted, so a rate can exceed that step's. The rate includes the wait for a molecule, so it can't exceed the collisions, and methods that all reach that limit may still differ on the barrier. Tunnelling, other conformers and a weakly bound molecule's free gliding are left out, so the spread isn't the whole error. These are single steps on an ideal face, and not rates of growth.", "celsius": [150, 250, 350, 450], "gas_pressure_Pa": 10, "log10_collisions_with_a_site_per_second": [5.3, 5.2, 5.2, 5.1], "the_whole_molecule": {"vibrations": "calculated", "entropy_of_adsorption_J_per_mol_K_at_250_C_and_1_bar": -67, "desorption": {"log10_prefactor_per_second_at_250_C": 12.5, "arrhenius_activation_energy_eV_at_250_C": {"r²SCAN+rVV10": 0.0, "rev-vdW-DF2": 0.14, "optB88-vdW": 0.14}, "log10_rate_constant_per_second": {"r²SCAN+rVV10": [12.5, 12.5, 12.5, 12.5], "rev-vdW-DF2": [10.8, 11.2, 11.4, 11.5], "optB88-vdW": [10.8, 11.1, 11.4, 11.5], "spread": [1.7, 1.4, 1.1, 1.0]}}, "log10_share_of_sites_taken_if_it_did_not_react": {"r²SCAN+rVV10": [-7.2, -7.3, -7.3, -7.3], "rev-vdW-DF2": [-5.6, -5.9, -6.2, -6.4], "optB88-vdW": [-5.5, -5.9, -6.2, -6.3], "spread": [1.7, 1.4, 1.1, 1.0]}}, "reactions": [{"equation": "Mo(NMe₂)₃* + H₂ → MoH(NMe₂)₂* + HNMe₂", "vibrations": "calculated", "over_its_transition_state_from_the_bound_molecule": {"log10_prefactor_per_second_at_250_C": 10.3, "arrhenius_activation_energy_eV_at_250_C": {"r²SCAN+rVV10": 1.77, "rev-vdW-DF2": 2.16, "optB88-vdW": 2.15}, "log10_rate_constant_per_second": {"r²SCAN+rVV10": [-10.8, -6.8, -4.0, -2.1], "rev-vdW-DF2": [-15.4, -10.5, -7.2, -4.8], "optB88-vdW": [-15.4, -10.5, -7.1, -4.7], "spread": [4.6, 3.7, 3.2, 2.7]}}, "log10_reverse_rate_constant_per_second": {"r²SCAN+rVV10": [-2.7, 0.4, 2.5, 4.1], "rev-vdW-DF2": [-4.2, -0.8, 1.5, 3.2], "optB88-vdW": [-4.4, -0.9, 1.4, 3.1], "spread": [1.7, 1.3, 1.1, 1.0]}, "desorption_of_its_by_product": {"log10_prefactor_per_second_at_250_C": 17.8, "arrhenius_activation_energy_eV_at_250_C": {"r²SCAN+rVV10": 0.73, "rev-vdW-DF2": 0.6, "optB88-vdW": 0.78}, "log10_rate_constant_per_second": {"r²SCAN+rVV10": [9.1, 10.8, 11.9, 12.7], "rev-vdW-DF2": [10.7, 12.1, 13.0, "at once"], "optB88-vdW": [8.6, 10.4, 11.5, 12.4], "spread": [2.1, 1.7, 1.5, null]}}, "log10_chance_that_a_colliding_molecule_reacts_before_it_leaves": {"r²SCAN+rVV10": [-23.3, -19.3, -16.5, -14.5], "rev-vdW-DF2": [-26.2, -21.6, -18.5, -16.3], "optB88-vdW": [-26.2, -21.6, -18.5, -16.2], "spread": [2.9, 2.3, 2.0, 1.8]}, "log10_rate_per_site_per_second": {"r²SCAN+rVV10": [-18.0, -14.1, -11.4, -9.4], "rev-vdW-DF2": [-21.0, -16.4, -13.4, -11.1], "optB88-vdW": [-20.9, -16.4, -13.3, -11.1], "spread": [3.0, 2.3, 2.0, 1.7]}}]}, "notes_on_the_results": {"doubts": ["This is one patch of 1.6 nm², whose sites differ from each other and from other patches', and it has many forms of much the same energy. Its thickness and oxygen content were set, and not calculated. In r²SCAN+rVV10 some of its Ru have weak moments, which weren't checked against a measurement."]}, "run_times": ["a run of the DFT code that needed more memory, 13 runs (151 to 161 atoms): 1,254 to 5,394 s each on 16 vCPUs (AMD EPYC, Intel Xeon).", "r²SCAN+rVV10 relaxation, with the learned potential PET-MAD choosing the steps, 5 runs (151 to 161 atoms): 815 to 3,697 s each on 32 vCPUs (AMD EPYC, Intel Xeon).", "r²SCAN+rVV10 single point, with a search for lower electronic states, 8 runs (151 to 161 atoms): 1,099 to 4,657 s each on 16 vCPUs (AMD EPYC, Intel Xeon).", "r²SCAN+rVV10 relaxation of a molecule in the DFT code, with the learned potential PET-MAD choosing the steps, 2 runs (2 to 10 atoms): 13 to 24 s each on 8 vCPUs (AMD EPYC).", "r²SCAN+rVV10 single point of a molecule in the DFT code, with a search for lower electronic states, 2 runs (2 to 10 atoms): 18 to 26 s each on 8 vCPUs (AMD EPYC).", "search for the step's paths with the learned potential PET-MAD and D3(BJ) (161 atoms): 4,423 s on 16 vCPUs (AMD EPYC).", "r²SCAN+rVV10 search for saddles and their ends in the DFT code, with the learned potential PET-MAD choosing the steps, 2 runs (161 atoms): 5,407 to 10,287 s each on 32 vCPUs (AMD EPYC, Intel Xeon).", "anneals by molecular dynamics, and relaxations with a learned potential, and not DFT (151 atoms): 19 s on one shared H100.", "rev-vdW-DF2 single point of a molecule in the DFT code, with a search for lower electronic states, 2 runs (2 to 10 atoms): 10 to 21 s each on 8 vCPUs (AMD EPYC).", "optB88-vdW single point of a molecule in the DFT code, with a search for lower electronic states, 2 runs (2 to 10 atoms): 10 to 21 s each on 8 vCPUs (AMD EPYC).", "RPBE single point of a molecule in the DFT code, with a search for lower electronic states, 2 runs (2 to 10 atoms): 6 to 13 s each on 8 vCPUs (AMD EPYC).", "rev-vdW-DF2 single point, with a search for lower electronic states (159 atoms): 953 s on 16 vCPUs (AMD EPYC).", "optB88-vdW single point, with a search for lower electronic states (159 atoms): 566 s on 16 vCPUs (AMD EPYC).", "RPBE single point, with a search for lower electronic states (159 atoms): 625 s on 16 vCPUs (AMD EPYC).", "rev-vdW-DF2 single points on 4 structures in the DFT code, with a search for lower electronic states (161 atoms): 2,097 s on 16 vCPUs (AMD EPYC).", "optB88-vdW single points on 4 structures in the DFT code, with a search for lower electronic states (161 atoms): 3,555 s on 16 vCPUs (AMD EPYC).", "RPBE single points on 4 structures in the DFT code, with a search for lower electronic states (161 atoms): 2,095 s on 16 vCPUs (AMD EPYC).", "r²SCAN+rVV10 force constants by finite differences in the DFT code, 6 runs (151 to 161 atoms): 853 to 11,874 s each on 32 vCPUs (AMD EPYC, Intel Xeon).", "r²SCAN+rVV10 force constants by finite differences in the DFT code, 2 runs (2 to 10 atoms): 25 to 362 s each on 8 vCPUs (AMD EPYC, Intel Xeon)."]}